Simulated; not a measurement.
{"formula": "SrMg2PtAu", "space_group": "I4mm", "property": "orbital make-up of the electronic states", "method": {"name": "r²SCAN, with Löwdin's projections of the states", "program": "our DFT code", "known_error": "In our tests on 61 crystals, our DFT code and VASP agreed within 0.05 eV on a centre and 1 point on a share nine times in ten, but another choice of orbitals often changes a share by 10 to 60% of itself, and typically moves a centre by 0.1 eV, or by 0.3 for an early metal's d and 0.7 for a metal's p."}, "notes": ["Our DFT code projects the states on free atoms' orbitals, made orthogonal by Löwdin's method, and our own script averages over energy, so counts and shares are approximate.", "A shell's centre is the mean energy of the middle 80% of its filled states, over all its element's atoms, and its marks are the means around their 10% and 90% points. Its count includes its share of the bonds, so a formally empty shell has one too.", "Energies are from the Fermi level, and states are counted down to −12 eV. A shell may have gaps between its marks, so its centre is a mean and needn't be a level. Weight in a distant band can pull a mark far out, and the centre too.", "Densities of states are of both spins, and are converged to about 5%, except beside narrow peaks and in dips. Those at the Fermi level are averaged over about 0.1 eV, so beside a steep edge they take in its tail.", "The empty d shell of Sr is projected on for the shares, and not for the counts.", "The d shell of Sr is wide enough to take in part of the neighbours' states, so its weight at the Fermi level can be too high.", "These states are calculated without spin–orbit coupling, which would split Au 5d and Pt 5d."], "caution": "Some of these results are doubtful; see the notes after them.", "values": {"filled_shells": {"Pt 5d": {"electrons_per_atom": 9.5, "centre_eV": -3.01, "lower_mark_eV": -4.0, "upper_mark_eV": -2.4}, "Au 5d": {"electrons_per_atom": 9.8, "centre_eV": -5.03, "lower_mark_eV": -5.5, "upper_mark_eV": -4.1}}, "states_at_the_fermi_level_per_eV_per_atom": 0.38, "mean_states_per_eV_per_atom_in_ranges_from_the_fermi_level": {"−1.5 to 0 eV": 0.33, "−0.3 to 0 eV": 0.37, "0 to 0.3 eV": 0.38, "0 to 1.5 eV": 0.48}, "shares_at_the_fermi_level_percent": {"Sr 4d": 21, "Pt 5d": 8, "Au 5d": 3, "the rest": 68}, "states_at_the_fermi_level_per_eV_per_atom_of_its_element": {"Sr 4d": 0.4, "Pt 5d": 0.16, "Au 5d": 0.054}}, "structure": {"cell": {"a": 4.319, "c": 12.112}, "sites": [["Sr", "2a", 0, 0, 0], ["Mg", "4b", 0, 0.5, 0.2403], ["Pt", "2a", 0, 0, 0.6106], ["Au", "2a", 0, 0, 0.3845]], "relaxed_in": "r²SCAN", "starting_structure": "a calculated one from the Open Quantum Materials Database"}, "ground_state": {"method": "r²SCAN", "program": "our DFT code", "energy_above_hull_meV_per_atom": 10, "magnetic_order": "none"}, "notes_on_the_results": {"notes": ["Within 1.5 eV of the Fermi level the density of states, per eV and atom and averaged over about 0.1 eV, is highest (0.58) at the upper end of that range. Within 1.5 eV of the Fermi level it is lowest (0.28) at −1.00 eV.", "The rest of the states lies in shells that aren't named, such as most elements' outer s, or in no orbital, as between the atoms. At the Fermi level it is so large that the named shells are a poor description. Most metals' empty p shells aren't projected on, so their neighbours' counts and shares take in part of that weight."]}, "run_times": {"this_property": ["Our DFT code, r²SCAN single point with density of states, 2 runs (5 atoms, 9×9×9 k-mesh, 16×16×16 k-mesh for the density of states): 44 to 51 s each on 4 vCPUs (AMD EPYC).", "Of these, the runs added for the analysis of the shells (methods run: r²SCAN) used 2.9 vCPU-minutes.", "Of these, the runs added for the analysis of the Fermi level (methods run: r²SCAN) used 3.4 vCPU-minutes.", "A calculation may also rest on runs that weren't added for it."]}}